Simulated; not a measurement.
{"formula": "Ba4RhI5", "space_group": "C2/m", "property": "orbital make-up of the electronic states", "method": {"name": "r²SCAN+rVV10, with Löwdin's projections of the states", "program": "our DFT code", "known_error": "In our tests on 61 crystals, our DFT code and VASP agreed within 0.05 eV on a centre and 1 point on a share nine times in ten, but another choice of orbitals often changes a share by 10 to 60% of itself, and typically moves a centre by 0.1 eV, or by 0.3 for an early metal's d and 0.7 for a metal's p."}, "notes": ["Our DFT code projects the states on free atoms' orbitals, made orthogonal by Löwdin's method, and our own script averages over energy, so counts and shares are approximate.", "A shell's centre is the mean energy of the middle 80% of its filled states, over all its element's atoms, and its marks are the means around their 10% and 90% points. Its count includes its share of the bonds, so a formally empty shell has one too.", "Energies are from the valence-band top, and states are counted down to −12 eV, or −17 for Ba 5p and I 5p. A shell may have gaps between its marks, so its centre is a mean and needn't be a level. Weight in a distant band can pull a mark far out, and the centre too.", "The shares of the highest filled and the lowest empty state are means over any states that are degenerate with them. Those within 0.3 eV can differ, since a flatter band nearby can outweigh that state.", "The rest of the states lies in shells that aren't named, such as most elements' outer s, or in no orbital, as between the atoms. Most metals' empty p shells aren't projected on, so their neighbours' counts and shares take in part of that weight.", "The empty d shell of Ba is projected on for the shares, and not for the counts.", "The d shell of Ba is wide enough to take in part of the neighbours' states, so its weight in the filled states can be too high.", "These states are calculated without spin–orbit coupling, which would split Ba 5p and I 5p.", "The remaining notes are on the crystal's structure and ground state.", "In our tests on compounds of Rh, Ir, Pd, Pt or Au with oxygen or a halogen, the gap in r²SCAN+rVV10 was typically 30 to 50% narrower than HSE06's, which may itself be too wide."], "structure": {"cell": {"a": 20.938, "b": 4.801, "c": 9.376, "beta": 106.42}, "sites": [["Ba", "4i", 0.154, 0, 0.094], ["Ba", "4i", 0.497, 0, 0.7721], ["Rh", "2a", 0, 0, 0], ["I", "2c", 0, 0, 0.5], ["I", "4i", 0.331, 0, 0.1646], ["I", "4i", 0.3276, 0, 0.641]], "relaxed_in": "r²SCAN+rVV10", "starting_structure": "a calculated one from the Alexandria database"}, "values": {"filled_shells": {"Ba 5p": {"electrons_per_atom": 6.0, "centre_eV": -13.18, "lower_mark_eV": -13.7, "upper_mark_eV": -12.4}, "Rh 4d": {"electrons_per_atom": 9.2, "centre_eV": -0.41, "lower_mark_eV": -0.7, "upper_mark_eV": -0.2}, "I 5p": {"electrons_per_atom": 5.7, "centre_eV": -2.63, "lower_mark_eV": -3.3, "upper_mark_eV": -2.0}}, "shares_within_0.3_eV_of_the_valence_band_top_percent": {"Rh 4d": 66, "Ba 5d": 13, "I 5p": 3, "the rest": 18}, "shares_within_0.3_eV_of_the_conduction_band_bottom_percent": {"Ba 5d": 67, "I 5p": 6, "Rh 4d": 1, "the rest": 26}, "shares_of_the_highest_filled_state_percent": {"Rh 4d": 50, "Ba 5d": 19, "I 5p": 2, "the rest": 30}, "shares_of_the_lowest_empty_state_percent": {"Ba 5d": 76, "I 5p": 2, "the rest": 22}}, "ground_state": {"method": "r²SCAN+rVV10", "program": "our DFT code", "energy_above_hull_meV_per_atom": 83, "magnetic_order": "none"}, "notes_on_the_results": {"notes": ["The highest energy at which Ba 5p holds most of the states is −12.93 eV, and the next band begins 0.10 eV above that."]}, "run_times": {"this_property": ["Our DFT code, r²SCAN+rVV10 single point with density of states, 2 runs (10 atoms, 108 k-points, 1,008-point k-mesh for the density of states): 2.1 to 2.3 min each on 16 vCPUs (Intel Xeon).", "Of these, the runs added for the analysis of the shells (methods run: r²SCAN+rVV10) used 37 vCPU-minutes.", "Of these, the runs added for the analysis of the band edges (methods run: r²SCAN+rVV10) used 33 vCPU-minutes.", "A calculation may also rest on runs that weren't added for it."]}}